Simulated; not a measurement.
{"formula": "SiSe", "space_group": "Imma", "property": "effective masses", "method": {"name": "r²SCAN+rVV10 without spin–orbit coupling or phonons, as the bare bands' conductivity masses, averaged over each edge's carriers at 300 K", "program": "The DFT code and BoltzTraP2 26.3.1"}, "notes": ["The layers lie in the ab plane.", "A carrier's mass is the harmonic mean over directions.", "The distance to the next band is the least at one k-point, among the states within 0.1 eV of the edge.", "Values are capped at 50 mₑ. A heavier mass is only rough, and the interpolation's noise can make it far too light.", "Coordinates of k are in the reciprocal axes of the conventional cell."], "caution": "Some of these results are doubtful; see the notes after them.", "structure": {"cell": {"a": 3.503, "b": 3.964, "c": 15.145}, "sites": [["Si", "4e", 0, 0.25, 0.0426], ["Se", "4e", 0, 0.25, 0.3592]], "relaxed_in": "r²SCAN+rVV10", "starting_structure": "a calculated one from the Alexandria database"}, "values": {"electron_mass_mₑ": 0.3, "electron_masses_by_direction_mₑ": {"along b": 0.13, "along a": 0.43, "along c": "over 50"}, "electron_mass_within_layers_mₑ": 0.2, "electron_density_of_states_mass_mₑ": 1.1, "effective_density_of_conduction_states_at_300_K_per_cm3": 2.8e+19, "conduction_bottom_at": "zone-boundary point k = (0, 0, 1)", "distance_to_the_next_conduction_band_eV": 1.23, "hole_mass_mₑ": 0.47, "hole_masses_by_direction_mₑ": {"along b": 0.19, "along c": 1.2, "along a": 2.6}, "hole_mass_within_layers_mₑ": 0.36, "hole_density_of_states_mass_mₑ": 0.8, "effective_density_of_valence_states_at_300_K_per_cm3": 1.8e+19, "valence_top_at": "Γ", "distance_to_the_next_valence_band_eV": 2.16}, "ground_state": {"method": "r²SCAN+rVV10", "program": "dft", "energy_above_hull_meV_per_atom": 66, "magnetic_order": "none"}, "notes_on_the_results": {"notes": ["The conduction band comes within 0.02 eV of its bottom at Γ too.", "Electrons, whose edge lies at the zone-boundary point k = (0, 0, 1): 0.13 mₑ along b, 0.43 along a and 240 along c, with a harmonic mean of 0.30. Within the layers the mass runs from 0.13 mₑ along b to 0.43 along a, with a harmonic mean of 0.20. Their band comes within 0.02 eV of that edge at Γ, where the gap counts as direct. Their density-of-states mass, with all bands and valleys, is 1.07 mₑ. At the edge's own wavevector, the next band lies 1.27 eV higher. Among the states within 0.1 eV of the edge, that vertical distance falls to about 1.23 eV.", "The gap of these bands, 0.20 eV, is well under HSE06's with spin–orbit coupling, 0.72, so a light band's mass is probably too light.", "The remaining notes are on the crystal's structure and ground state.", "In r²SCAN+rVV10, a gap as narrow as this crystal's is often half the real one, or less."], "on_the_method": {"known_error": "These bands' gap is far from HSE06's, which our tests don't cover, and a light band's mass can then be off by a factor of two or more."}}, "run_times": {"this_property": ["r²SCAN+rVV10 single point with band energies, 6 runs (4 atoms, 243 k-points): from 8 s (bands at 98 k-points) to 11 s (bands at 320 k-points) on 4 vCPUs (AMD EPYC), summing to 54 s.", "BoltzTraP2, band interpolation and Boltzmann transport (4 atoms, 2 bands, 578 irreducible k-points): 32 s on 4 vCPUs (AMD EPYC).", "Together these used 5.7 vCPU-minutes."]}}